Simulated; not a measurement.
{"formula": "Pd2TaIn", "space_group": "P4/mmm", "property": "orbital make-up of the electronic states", "method": {"name": "r²SCAN, with Löwdin's projections of the states", "program": "our DFT code", "known_error": "In our tests on 61 crystals, our DFT code and VASP agreed within 0.05 eV on a centre and 1 point on a share nine times in ten, but another choice of orbitals often changes a share by 10 to 60% of itself, and typically moves a centre by 0.1 eV, or by 0.3 for an early metal's d and 0.7 for a metal's p."}, "notes": ["Our DFT code projects the states on free atoms' orbitals, made orthogonal by Löwdin's method, and our own script averages over energy, so counts and shares are approximate.", "A shell's centre is the mean energy of the middle 80% of its filled states, over all its element's atoms, and its marks are the means around their 10% and 90% points. Its count includes its share of the bonds, so a formally empty shell has one too.", "Energies are from the Fermi level, and states are counted down to −12 eV, or −17 for Ta 5d, In 5s and In 5p. A shell may have gaps between its marks, so its centre is a mean and needn't be a level. Weight in a distant band can pull a mark far out, and the centre too.", "Densities of states are of both spins, and are converged to about 5%, except beside narrow peaks and in dips. Those at the Fermi level are averaged over about 0.1 eV, so beside a steep edge they take in its tail.", "The rest of the states lies in shells that aren't named, such as most elements' outer s, or in no orbital, as between the atoms. Most metals' empty p shells aren't projected on, so their neighbours' counts and shares take in part of that weight.", "These states are calculated without spin–orbit coupling, which would split In 5p and Ta 5d."], "values": {"filled_shells": {"Pd 4d": {"electrons_per_atom": 9.2, "centre_eV": -3.76, "lower_mark_eV": -5.3, "upper_mark_eV": -2.1}, "Ta 5d": {"electrons_per_atom": 3.9, "centre_eV": -2.45, "lower_mark_eV": -5.2, "upper_mark_eV": -0.3}, "In 5s": {"electrons_per_atom": 1.0, "centre_eV": -6.69, "lower_mark_eV": -9.8, "upper_mark_eV": -1.9}, "In 5p": {"electrons_per_atom": 2.2, "centre_eV": -4.15, "lower_mark_eV": -8.2, "upper_mark_eV": -0.8}}, "states_at_the_fermi_level_per_eV_per_atom": 0.63, "mean_states_per_eV_per_atom_in_ranges_from_the_fermi_level": {"−1.5 to 0 eV": 0.57, "−0.3 to 0 eV": 0.61, "0 to 0.3 eV": 0.68, "0 to 1.5 eV": 0.52}, "shares_at_the_fermi_level_percent": {"Ta 5d": 47, "Pd 4d": 25, "In 5p": 15, "In 5s": 3, "the rest": 10}, "states_at_the_fermi_level_per_eV_per_atom_of_its_element": {"Pd 4d": 0.31, "Ta 5d": 1.18, "In 5s": 0.07, "In 5p": 0.39}}, "structure": {"cell": {"a": 2.941, "c": 7.741}, "sites": [["Pd", "2g", 0, 0, 0.2454], ["Ta", "1c", 0.5, 0.5, 0], ["In", "1d", 0.5, 0.5, 0.5]], "relaxed_in": "r²SCAN", "starting_structure": "a calculated one from the Alexandria database"}, "ground_state": {"method": "r²SCAN", "program": "our DFT code", "energy_above_hull_meV_per_atom": 105, "magnetic_order": "none"}, "notes_on_the_results": {"notes": ["Within 1.5 eV of the Fermi level the density of states, per eV and atom and averaged over about 0.1 eV, is highest (0.72) at +0.30 eV. Within 1.5 eV of the Fermi level it is lowest (0.36) at +0.95 eV."]}, "run_times": {"this_property": ["Our DFT code, r²SCAN single point with density of states (4 atoms, 720 k-points, 4,356-point k-mesh for the density of states): 22 s on 4 vCPUs (AMD EPYC)."]}}